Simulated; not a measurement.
{"material": "amorphous Ge₁₃Sb₁₁Te₇₆", "family": "selector and phase-change alloys", "design": {"base": "Te", "second": "Ge", "second_percent": 13, "third": "Sb", "third_percent": 11, "fourth": null, "fourth_percent": 0}, "nominal_atomic_percent": {"Ge": 13.0, "Sb": 11.0, "Te": 76.0}, "method": "One cell of this glass, which learned potentials quenched from the melt and DFT then relaxed. One cell's values scatter about the glass's. The melts were cooled under a load, which was chosen to bring six trial glasses near their measured densities. So fast a quench leaves more disorder than a real glass has, and the composition may really crystallise or unmix. VASP then calculated the cells in r²SCAN+rVV10 at one k-point, without spin. A cell counts as relaxed if no force is over 0.15 eV/Å. A learned potential proposes how the ions follow a strain or a field, and directions in which it slides are pinned. That can leave one cell's modulus a fifth too high. The moduli are Voigt's averages, an upper bound. Neighbours are counted within 0.4 Å of the sum of their covalent radii but not across four-membered rings, and their means are over the atoms. The mean bond length averages each kind of bond's median. The formation energy is from the elements' crystals and molecules, whose runs had their own cutoff and k-meshes, with no correction. The electrons' responses are plain r²SCAN's. The spectrum is of independent electrons on a finer mesh, with the empty bands raised by HSE06's shift. Tauc's line is fitted where α is 100,000 to 400,000 per cm. The index is at 1550 nm, from that spectrum alone. The index leaves out the defects' absorption, below the Tauc gap or under 0.25 eV in r²SCAN. A nearly gapless cell's index can be a fifth from the others'.", "check_against_measurements": {"summary": "Against measurements on chalcogenide films and glasses, this method's mean error, and its root-mean-square error in a change, were: density 3% low and 4% (32 cases, and 1 with no value); Young's modulus 14% low and 20% (32 cases); index 7% high and 11% (18 cases); dielectric constant κ 4% high and 24% (8 cases, and 2 with no value); Tauc gap 22% low and 29% (27 cases). Over amorphous materials of all sorts, they were 1% high and 2% for 50 bond lengths, and 1% high and 13% for 53 coordination numbers. Between like materials the Tauc gap did no better than predicting no change. There were too few cases to judge dielectric constant κ. No formation energy or thermal conductivity was compared.", "properties": {"density": {"bar": "met", "least_change_taken_as_resolved": "10%"}, "Young's modulus": {"bar": "missed, with an error in a change of 20%, against a bar of 13% and 44% for predicting no change", "least_change_taken_as_resolved": "22%"}, "refractive index": {"bar": "missed, with an error in a change of 11%, against a bar of 3.5% and 22% for predicting no change", "least_change_taken_as_resolved": "13%"}, "mean bond length": {"bar": "missed, with an error in a change of 2.7% among films, against a bar of 2% and 22% for predicting no change", "least_change_taken_as_resolved": "4%"}, "mean coordination number": {"bar": "missed, with an error in a change of 13% (15% among films), against a bar of 10% and 69% for predicting no change", "least_change_taken_as_resolved": "17%"}}, "failed": {"Tauc gap, between like materials": "an error in a change of 29%, against a bar of 9% and 24% for predicting no change"}}, "atoms_in_the_cell": {"Ge": 13, "Sb": 10, "Te": 75}, "density_g_per_cm3": 5.675, "youngs_modulus_gpa": 21.731, "mean_coordination": 2.592, "mean_bond_length_angstrom": 2.799, "formation_energy_ev_per_atom": 0.065, "bulk_modulus_gpa": 17.854, "shear_modulus_gpa": 8.376, "failures": [], "structure_from_the_learned_potential": {"cubic_cell_side_angstrom": 14.94, "positions_angstrom": {"Ge": [[7.687, 9.218, 4.384], [7.147, 13.971, 6.835], [11.498, 8.573, 3.388], [8.629, 5.582, 3.32], [14.145, 14.548, 0.911], [2.221, 4.506, 12.055], [12.078, 4.747, 2.884], [0.955, 1.364, 10.182], [1.987, 14.579, 13.06], [13.28, 2.285, 12.913], [14.397, 3.594, 6.995], [4.52, 11.372, 14.065], [1.608, 9.882, 12.262]], "Sb": [[10.879, 11.171, 7.273], [10.285, 4.731, 11.407], [6.484, 2.516, 8.515], [3.569, 7.413, 9.17], [13.236, 8.903, 14.727], [4.499, 7.466, 3.981], [6.833, 6.065, 10.855], [0.298, 6.339, 3.893], [2.748, 0.329, 1.593], [3.81, 7.154, 14.398]], "Te": [[8.093, 6.918, 5.462], [4.666, 14.795, 6.92], [13.198, 6.962, 11.37], [9.14, 7.651, 11.544], [10.679, 13.287, 1.486], [12.417, 7.323, 5.436], [5.483, 3.951, 6.267], [6.386, 14.208, 11.15], [10.833, 13.695, 5.928], [9.527, 1.001, 13.186], [1.655, 12.818, 5.373], [6.504, 5.138, 1.872], [3.558, 1.967, 3.733], [6.425, 2.471, 3.85], [12.134, 14.157, 14.221], [5.383, 13.213, 0.733], [3.327, 1.218, 11.13], [13.137, 14.225, 3.285], [1.469, 8.523, 6.194], [3.079, 12.206, 12.041], [6.271, 9.478, 2.126], [14.298, 11.253, 13.299], [12.864, 9.932, 10.764], [10.388, 6.773, 1.74], [9.872, 0.875, 2.746], [13.576, 9.887, 2.408], [14.672, 14.378, 11.424], [12.995, 0.231, 7.087], [10.06, 11.519, 12.51], [4.635, 1.217, 14.547], [3.805, 13.244, 9.022], [0.746, 0.191, 4.18], [11.256, 3.077, 0.884], [2.828, 5.821, 2.447], [14.618, 12.634, 7.361], [9.887, 10.568, 3.972], [4.683, 8.275, 11.902], [12.254, 4.731, 13.72], [9.795, 8.357, 8.971], [2.572, 9.587, 3.843], [2.952, 9.713, 0.428], [1.273, 6.751, 13.04], [3.12, 10.78, 7.862], [12.112, 12.46, 9.488], [0.617, 9.983, 9.708], [7.458, 1.159, 1.315], [3.418, 3.786, 14.294], [11.994, 3.001, 7.721], [5.127, 11.893, 4.105], [0.166, 5.86, 8.024], [10.566, 9.784, 14.721], [7.183, 1.848, 11.946], [3.785, 4.63, 9.925], [8.155, 4.619, 13.241], [1.048, 1.543, 7.579], [7.507, 13.359, 4.322], [11.183, 1.851, 11.044], [8.627, 1.094, 7.36], [6.673, 10.397, 12.975], [12.381, 6.671, 8.753], [5.85, 10.071, 6.17], [8.959, 13.513, 10.323], [14.808, 3.603, 11.03], [7.731, 11.879, 8.384], [7.013, 7.442, 0.311], [6.257, 7.967, 8.616], [3.183, 6.212, 6.357], [13.421, 10.206, 6.222], [0.522, 1.815, 0.494], [0.828, 12.494, 0.527], [8.461, 4.575, 8.903], [8.041, 12.549, 14.273], [9.402, 3.445, 4.519], [14.103, 5.815, 1.397], [14.63, 3.586, 4.374]]}}, "structure_relaxed_by_dft": {"cubic_cell_side_angstrom": 15.085, "positions_angstrom": {"Ge": [[7.786, 9.374, 4.369], [7.178, 14.141, 6.85], [11.589, 8.863, 3.36], [8.76, 5.65, 3.423], [14.334, 14.527, 0.879], [2.383, 4.228, 12.266], [12.159, 4.772, 2.725], [0.959, 1.397, 10.387], [1.882, 14.645, 13.389], [13.34, 2.616, 13.186], [14.678, 3.417, 7.064], [4.533, 11.368, 14.195], [1.567, 10.017, 12.148]], "Sb": [[10.891, 11.359, 7.301], [10.361, 4.822, 11.354], [6.456, 2.438, 8.559], [3.573, 7.268, 9.093], [13.148, 9.027, 14.731], [4.631, 7.462, 4.045], [6.874, 6.126, 10.828], [0.365, 6.133, 4.022], [2.874, 0.243, 1.81], [3.942, 7.18, 14.567]], "Te": [[8.152, 7.072, 5.497], [4.696, 14.966, 7.04], [13.715, 7.311, 11.176], [9.194, 7.737, 11.536], [10.699, 13.525, 1.391], [12.462, 7.873, 5.574], [5.725, 4.086, 6.36], [6.546, 13.843, 11.863], [10.831, 13.869, 5.789], [9.686, 0.847, 13.287], [1.744, 12.783, 5.978], [6.669, 5.233, 1.915], [3.647, 1.934, 3.902], [6.49, 2.524, 3.845], [12.288, 14.227, 14.314], [5.418, 13.25, 0.655], [3.273, 1.346, 11.543], [13.318, 14.19, 3.238], [1.774, 8.791, 6.424], [3.044, 12.289, 12.21], [6.267, 9.594, 2.162], [14.386, 11.255, 13.279], [12.943, 10.047, 10.767], [10.541, 6.892, 1.846], [10.011, 1.003, 2.601], [13.564, 10.185, 2.18], [14.82, 14.535, 11.617], [13.008, 0.242, 6.739], [10.09, 11.612, 12.37], [4.604, 1.421, 14.852], [3.992, 13.648, 9.388], [0.757, 14.878, 4.333], [11.096, 3.418, 0.622], [2.854, 5.827, 2.584], [14.697, 12.977, 7.926], [9.885, 10.837, 3.856], [4.722, 8.293, 12.082], [12.311, 5.127, 13.719], [9.978, 8.449, 8.99], [2.712, 9.623, 3.952], [2.903, 9.706, 0.342], [1.435, 6.545, 13.331], [3.327, 11.072, 8.259], [11.928, 12.826, 9.504], [0.626, 10.544, 9.559], [7.522, 1.296, 1.297], [3.296, 3.848, 14.746], [12.312, 2.798, 7.999], [5.134, 12.038, 4.126], [0.086, 5.769, 7.923], [10.45, 9.889, 14.649], [7.306, 1.798, 12.204], [3.894, 4.549, 10.058], [8.204, 4.397, 13.163], [1.239, 1.495, 7.8], [7.491, 13.621, 4.313], [11.361, 1.912, 11.272], [8.695, 1.098, 7.42], [6.62, 10.226, 13.014], [12.469, 6.529, 8.81], [5.981, 10.253, 6.134], [9.02, 13.656, 10.322], [15.021, 3.695, 11.19], [7.704, 12.051, 8.408], [7.236, 7.577, 0.426], [6.227, 8.076, 8.725], [3.198, 6.217, 6.43], [13.464, 10.432, 6.37], [0.616, 1.643, 0.537], [0.853, 12.496, 0.39], [8.475, 4.556, 8.946], [8.044, 12.811, 14.095], [9.551, 3.465, 4.553], [14.325, 5.784, 1.471], [14.826, 3.381, 4.455]]}}, "run_times": ["melt and quench on a learned NEP in LAMMPS, and an anneal on PET-MAD-S 1.6, 6 runs (97 to 102 atoms): 1,118 to 1,621 s each on 4 vCPUs (AMD EPYC).", "r²SCAN+rVV10 relaxation in VASP, 6 runs (97 to 102 atoms): 801 to 2,684 s each on 16 vCPUs (AMD EPYC, Intel Xeon).", "r²SCAN response to a field in VASP, with no result, 3 runs: 83 to 135 s each on 16 vCPUs (AMD EPYC, Intel Xeon).", "r²SCAN+rVV10 elastic constants in VASP, 6 runs (97 to 102 atoms): 1,393 to 2,421 s each on 16 vCPUs (AMD EPYC, Intel Xeon).", "HSE06 levels in VASP, 4 runs (97 to 102 atoms): 255 to 401 s each on 16 vCPUs (AMD EPYC, Intel Xeon).", "r²SCAN optical spectrum in VASP, 4 runs (97 to 102 atoms): 593 to 1,131 s each on 16 vCPUs (AMD EPYC, Intel Xeon).", "r²SCAN response to a field in VASP (102 atoms): 1,932 s on 16 vCPUs (AMD EPYC).", "r²SCAN+rVV10 force constants in VASP (102 atoms): 466 s on 16 vCPUs (AMD EPYC)."]}